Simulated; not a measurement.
{"formula": "BaSrSi", "space_group": "P4/nmm", "property": "effective masses", "method": {"name": "r²SCAN without spin–orbit coupling or phonons, as the bare bands' conductivity masses, averaged over each edge's carriers at 300 K", "program": "The DFT code and BoltzTraP2 26.3.1", "known_error": "Our tests don't cover masses that fail their checks, or that are from a gap under 0.1 eV."}, "notes": ["Carrier masses, by BoltzTraP2 on the DFT code's bands in r²SCAN without spin–orbit coupling, whose gap is 0.08 eV. They are averaged over the carriers in all of a band edge's valleys at 300 K, with one relaxation time. The figures in these notes are only a guide, and aren't given as values."], "caution": "Some of these results are doubtful; see the notes after them.", "structure": {"origin_choice": 2, "cell": {"a": 5.252, "c": 8.106}, "sites": [["Ba", "2c", 0.25, 0.25, 0.373], ["Sr", "2a", 0.75, 0.25, 0], ["Si", "2c", 0.25, 0.25, 0.7717]], "relaxed_in": "r²SCAN", "starting_structure": "a calculated one from the Alexandria database"}, "values": {"electron_mass_mₑ": null, "hole_mass_mₑ": null}, "ground_state": {"method": "r²SCAN", "program": "dft", "energy_above_hull_meV_per_atom": 37, "magnetic_order": "none"}, "notes_on_the_results": {"notes": ["Electrons, whose edge lies at Γ: 0.073 mₑ in the ab plane and 1.36 along c, with a harmonic mean of 0.11. Their density-of-states mass, with all bands and valleys, is 0.15 mₑ. At the edge's own wavevector, the next band lies 0.77 eV higher. Among the states within 0.1 eV of the edge, that vertical distance falls to about 0.67 eV.", "Holes, whose edge lies at Γ: 0.39 mₑ in the ab plane and 1.20 along c, with a harmonic mean of 0.50. Their density-of-states mass, with all bands and valleys, is 0.88 mₑ. Two bands meet at the edge, to within 5 meV.", "With a gap under 0.1 eV the masses are unsure, since a slight error in the levels could close it, or change a light mass greatly.", "The remaining notes are on the crystal's structure and ground state.", "The crystal lies 37 meV per atom above another structure of this formula, one built by analogy with a form of BaCaSi, in space group Pnma.", "In r²SCAN, a gap as narrow as this crystal's is often half the real one, or less."]}, "run_times": {"this_property": ["r²SCAN single point with band energies, 4 runs (6 atoms, 192 k-points): from 10 s (bands at 98 k-points) to 16 s (bands at 80 k-points) on 4 vCPUs (AMD EPYC), summing to 47 s.", "r²SCAN single point with band energies, 2 runs (6 atoms, 192 k-points, bands at 320 k-points): 8 s each on 16 vCPUs (AMD EPYC).", "BoltzTraP2, band interpolation and Boltzmann transport (6 atoms, 3 bands, 293 irreducible k-points): 7 s on 4 vCPUs (Intel Xeon).", "Together these used 7.9 vCPU-minutes."]}}